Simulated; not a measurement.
{"material": "amorphous Mg₀.₉Al₀.₁O₁.₀₅ on GaN", "family": "amorphous insulators on GaN and silicon carbide", "design": {"channel": "GaN", "host": "Mg", "guest": "Al", "share": 0.1, "nitrogen": 0}, "what": "one cell of amorphous Mg₀.₉Al₀.₁O₁.₀₅", "formula": "Al6Mg58O67", "method": "Quenched from the melt with the learned potential PET-MAD, which also gave the vibrations, and relaxed with its cell in r²SCAN (our DFT code). The gap with vibrations is from one snapshot, so its difference from the gap at rest is noisy. A gap is at Γ. It passes over one filled level for every 20 anions, and up to as many empty ones that are spread over fewer than ten atoms. The optical permittivity is from r²SCAN in VASP.", "check_against_measurements": {"summary": "Barriers for holes were compared with 18 photoemission values from three groups, mostly of simple oxides on GaN. A change of insulator within one group's values was 0.63 eV off, against 1.03 eV for predicting no change, but among the metal oxides alone it was hardly better than predicting no change. Barriers for electrons failed the same check (1.6 eV off, no better than no change), and oxynitrides, the interface's own dipole and the other properties are unchecked.", "properties": {"barrier for holes": {"bar": "missed, with an error in a change of 0.63 eV, where 0.5 was allowed and predicting no change gives 1.03", "least_change_taken_as_resolved": "0.65 eV"}}, "failed": {"barrier for electrons": "an error in a change of 1.63 eV, against a bar of 0.50 and 1.60 for predicting no change"}}, "known_limit": "Against 12 measured cases on GaN and SiC, ten of this method's conduction edges were within about 0.8 eV, as often high as low. MgO's was about 3 eV too low, and that of an oxide of Al and Ti 1.5 eV too high. So a change in the barrier for electrons between insulators was no better than predicting none.", "caveats": ["By our own rule, a cell is partly crystallised if its cations' strongest Bragg peak is over half a perfect crystal's. Glassy ones have 0.15 to 0.4 of it, and some lie between.", "The hybrid's gaps of these glasses can miss those of real films by about 2 eV either way. Silica's is 9.9 eV against a measured 8.9 (Afanas'ev and Stesmans, 2000), and MgO's barriers on GaN are 2.3 eV for holes and 0.1 for electrons, against a measured 1.2 and 2.8 (Supardan and colleagues, 2019)."], "quench_ps": 14.4, "partly_crystallised": false, "density_g_cm3": 2.966, "optical_permittivity_zz": 2.882, "gap_ev": {"r2scan": 3.448, "hse06": 4.406, "dielectric_dependent_pbe0": 6.06, "dielectric_dependent_pbe0_with_vibrations": 5.9}, "cations": {"Al": {"anions_around": 4.0, "median_bond_angstrom": 1.767}, "Mg": {"anions_around": 4.655, "median_bond_angstrom": 2.03}}, "largest_force_left_ev_angstrom": 0.023, "structure_from_learned_potential": {"lattice_angstrom": [[11.425, 0.0, 0.0], [0.0, 11.425, 0.0], [0.0, 0.0, 11.425]], "sites_fractional": [["Mg", 0.4216, 0.4545, 0.4932], ["O", 0.9661, 0.584, 0.6247], ["O", 0.946, 0.818, 0.5885], ["Mg", 0.7713, 0.2129, 0.6747], ["Mg", 0.2875, 0.7588, 0.0703], ["Mg", 0.0768, 0.1269, 0.7362], ["O", 0.0057, 0.2528, 0.8471], ["O", 0.8055, 0.6633, 0.416], ["Mg", 0.5163, 0.4064, 0.2515], ["O", 0.0781, 0.2719, 0.075], ["Al", 0.9341, 0.7147, 0.7051], ["Mg", 0.6629, 0.2868, 0.4177], ["O", 0.2939, 0.1221, 0.0156], ["Al", 0.7889, 0.2917, 0.1505], ["Mg", 0.9673, 0.9789, 0.5355], ["O", 0.8648, 0.3535, 0.6726], ["Mg", 0.3622, 0.7405, 0.5691], ["Mg", 0.0535, 0.8697, 0.8962], ["O", 0.8017, 0.9027, 0.9946], ["Mg", 0.6777, 0.527, 0.0978], ["Mg", 0.2424, 0.2487, 0.1344], ["Mg", 0.5258, 0.8129, 0.0793], ["O", 0.3122, 0.1501, 0.4933], ["Mg", 0.5461, 0.1641, 0.2245], ["O", 0.6513, 0.3014, 0.2146], ["O", 0.1276, 0.9955, 0.5876], ["Mg", 0.6545, 0.1359, 0.9241], ["O", 0.3126, 0.3359, 0.8942], ["O", 0.6333, 0.207, 0.5777], ["O", 0.4818, 0.1424, 0.8696], ["O", 0.4178, 0.333, 0.6631], ["O", 0.8129, 0.1851, 0.0357], ["O", 0.193, 0.6976, 0.1994], ["O", 0.0067, 0.0826, 0.3858], ["O", 0.2993, 0.8532, 0.6837], ["Mg", 0.1949, 0.7784, 0.3546], ["O", 0.8298, 0.4398, 0.1331], ["Mg", 0.091, 0.4352, 0.1131], ["Mg", 0.5457, 0.9245, 0.7498], ["Mg", 0.7114, 0.6408, 0.8312], ["Mg", 0.5327, 0.2198, 0.7167], ["O", 0.3905, 0.7951, 0.4006], ["Al", 0.7595, 0.7742, 0.0693], ["Mg", 0.7769, 0.0271, 0.1039], ["O", 0.7525, 0.4315, 0.4294], ["O", 0.0932, 0.2447, 0.6146], ["O", 0.04, 0.5041, 0.2593], ["O", 0.6223, 0.5574, 0.2524], ["O", 0.6529, 0.686, 0.9972], ["Mg", 0.4736, 0.6076, 0.9649], ["O", 0.6695, 0.8211, 0.191], ["Mg", 0.0187, 0.9478, 0.2622], ["Mg", 0.9809, 0.6876, 0.4752], ["O", 0.6849, 0.8891, 0.4517], ["Mg", 0.8217, 0.4918, 0.5835], ["Mg", 0.4831, 0.1492, 0.4852], ["O", 0.9971, 0.7874, 0.3295], ["O", 0.3764, 0.5774, 0.617], ["Mg", 0.8948, 0.4246, 0.3193], ["O", 0.0702, 0.7422, 0.7818], ["O", 0.4094, 0.2668, 0.1881], ["Mg", 0.1356, 0.8273, 0.6342], ["O", 0.3101, 0.654, 0.911], ["O", 0.0549, 0.5096, 0.9623], ["Mg", 0.5102, 0.8965, 0.4893], ["O", 0.725, 0.6164, 0.6602], ["O", 0.9625, 0.0011, 0.8367], ["O", 0.197, 0.9499, 0.3029], ["Mg", 0.4833, 0.6571, 0.3137], ["Mg", 0.546, 0.6121, 0.6506], ["O", 0.7788, 0.4937, 0.9023], ["O", 0.3788, 0.911, 0.1238], ["Mg", 0.6466, 0.9639, 0.2965], ["Mg", 0.8137, 0.8041, 0.3157], ["O", 0.1683, 0.7032, 0.5105], ["Mg", 0.1739, 0.0811, 0.4237], ["O", 0.1753, 0.2459, 0.3003], ["Mg", 0.3986, 0.3675, 0.0403], ["Mg", 0.1257, 0.4022, 0.3742], ["Mg", 0.0293, 0.4041, 0.6462], ["Mg", 0.036, 0.1861, 0.2221], ["Mg", 0.0244, 0.668, 0.2073], ["Mg", 0.696, 0.7432, 0.5454], ["O", 0.5396, 0.7885, 0.6305], ["O", 0.5404, 0.4511, 0.0277], ["O", 0.6028, 0.0612, 0.0893], ["O", 0.4915, 0.0239, 0.6106], ["Mg", 0.3041, 0.0222, 0.6333], ["O", 0.4886, 0.0237, 0.3479], ["O", 0.201, 0.868, 0.9674], ["O", 0.6803, 0.1226, 0.3674], ["Al", 0.8212, 0.9285, 0.8426], ["Mg", 0.3249, 0.817, 0.8475], ["O", 0.4302, 0.6733, 0.1284], ["Mg", 0.898, 0.5447, 0.0122], ["Mg", 0.3652, 0.9302, 0.2894], ["Mg", 0.6913, 0.0483, 0.5331], ["O", 0.4941, 0.3121, 0.4073], ["Mg", 0.3018, 0.5642, 0.1956], ["Mg", 0.9694, 0.2312, 0.5071], ["O", 0.4781, 0.8768, 0.9067], ["Mg", 0.4483, 0.023, 0.0065], ["O", 0.8534, 0.1066, 0.5573], ["O", 0.7029, 0.0113, 0.7889], ["O", 0.685, 0.2706, 0.8192], ["O", 0.3928, 0.5113, 0.3242], ["O", 0.2506, 0.4056, 0.4872], ["O", 0.2525, 0.1326, 0.7569], ["O", 0.532, 0.5466, 0.8096], ["O", 0.8313, 0.7752, 0.8053], ["Mg", 0.8431, 0.1073, 0.3499], ["Al", 0.6895, 0.5633, 0.387], ["Al", 0.3308, 0.1828, 0.8765], ["O", 0.9846, 0.3967, 0.4665], ["Mg", 0.2104, 0.5492, 0.5815], ["O", 0.1734, 0.4723, 0.7378], ["O", 0.8816, 0.6896, 0.1081], ["Mg", 0.1529, 0.6057, 0.8553], ["Mg", 0.3309, 0.2825, 0.3601], ["O", 0.8849, 0.2536, 0.2691], ["O", 0.0449, 0.0408, 0.1173], ["O", 0.2578, 0.428, 0.1126], ["O", 0.5721, 0.6126, 0.4717], ["Mg", 0.2107, 0.989, 0.0886], ["Mg", 0.6222, 0.4188, 0.8772], ["O", 0.8351, 0.9681, 0.2538], ["Mg", 0.3651, 0.4645, 0.762], ["Mg", 0.9864, 0.1508, 0.9852], ["Mg", 0.2616, 0.2724, 0.6107], ["Mg", 0.8554, 0.346, 0.8438], ["Mg", 0.1335, 0.3627, 0.8908]]}, "structure_after_r2scan": {"lattice_angstrom": [[11.754, 0.129, 0.194], [0.129, 11.315, 0.112], [0.194, 0.112, 11.134]], "sites_fractional": [["Mg", 0.4195, 0.4435, 0.4929], ["O", 0.9545, 0.5846, 0.6512], ["O", 0.9597, 0.82, 0.5846], ["Mg", 0.7584, 0.1978, 0.6821], ["Mg", 0.294, 0.7615, 0.0724], ["Mg", 0.0783, 0.1282, 0.7244], ["O", 0.0124, 0.2674, 0.8386], ["O", 0.8071, 0.6532, 0.4202], ["Mg", 0.5232, 0.4108, 0.2393], ["O", 0.0881, 0.2769, 0.07], ["Al", 0.9454, 0.7259, 0.7118], ["Mg", 0.6594, 0.2838, 0.4139], ["O", 0.2919, 0.1171, 0.016], ["Al", 0.7962, 0.3006, 0.1566], ["Mg", 0.9718, 0.9848, 0.5334], ["O", 0.8589, 0.3355, 0.6747], ["Mg", 0.3685, 0.7383, 0.5719], ["Mg", 0.0566, 0.8853, 0.9098], ["O", 0.8022, 0.9138, 0.9891], ["Mg", 0.6813, 0.5329, 0.0927], ["Mg", 0.2455, 0.2469, 0.1309], ["Mg", 0.5312, 0.8068, 0.0769], ["O", 0.3102, 0.1444, 0.4856], ["Mg", 0.5506, 0.1656, 0.2262], ["O", 0.6566, 0.3011, 0.211], ["O", 0.1266, 0.001, 0.5879], ["Mg", 0.6374, 0.1254, 0.9154], ["O", 0.3115, 0.3329, 0.8954], ["O", 0.6288, 0.2033, 0.579], ["O", 0.4747, 0.1391, 0.8635], ["O", 0.4075, 0.3282, 0.6498], ["O", 0.8304, 0.203, 0.0331], ["O", 0.1941, 0.695, 0.1986], ["O", 0.0069, 0.0717, 0.3754], ["O", 0.2944, 0.852, 0.6794], ["Mg", 0.1845, 0.7801, 0.351], ["O", 0.8317, 0.4506, 0.1443], ["Mg", 0.1039, 0.4395, 0.1191], ["Mg", 0.5446, 0.9214, 0.7473], ["Mg", 0.729, 0.6443, 0.8307], ["Mg", 0.5268, 0.2311, 0.7151], ["O", 0.3968, 0.7949, 0.4037], ["Al", 0.7651, 0.7813, 0.0667], ["Mg", 0.7825, 0.0416, 0.0987], ["O", 0.749, 0.4242, 0.4344], ["O", 0.0872, 0.2483, 0.595], ["O", 0.0416, 0.5049, 0.2634], ["O", 0.626, 0.5589, 0.2523], ["O", 0.6645, 0.6923, 0.9929], ["Mg", 0.4609, 0.6001, 0.9633], ["O", 0.6723, 0.8185, 0.192], ["Mg", 0.0126, 0.9451, 0.2553], ["Mg", 0.9825, 0.6763, 0.4785], ["O", 0.6878, 0.8827, 0.4555], ["Mg", 0.8234, 0.4892, 0.5879], ["Mg", 0.4782, 0.1456, 0.4839], ["O", 0.9963, 0.7835, 0.3269], ["O", 0.3739, 0.5725, 0.6146], ["Mg", 0.8934, 0.438, 0.3215], ["O", 0.07, 0.7538, 0.7922], ["O", 0.4105, 0.2567, 0.1816], ["Mg", 0.1367, 0.8297, 0.6316], ["O", 0.3081, 0.6576, 0.9112], ["O", 0.0605, 0.5169, 0.9695], ["Mg", 0.5144, 0.8916, 0.4877], ["O", 0.7093, 0.5983, 0.6681], ["O", 0.9627, 0.0087, 0.828], ["O", 0.1989, 0.9508, 0.2944], ["Mg", 0.4875, 0.6561, 0.3157], ["Mg", 0.5401, 0.6008, 0.657], ["O", 0.778, 0.4886, 0.9109], ["O", 0.3837, 0.9076, 0.1279], ["Mg", 0.6521, 0.9622, 0.293], ["Mg", 0.8163, 0.8025, 0.3218], ["O", 0.1624, 0.6982, 0.5092], ["Mg", 0.1661, 0.0909, 0.4213], ["O", 0.1733, 0.2429, 0.3], ["Mg", 0.4029, 0.3633, 0.0374], ["Mg", 0.1148, 0.3933, 0.3868], ["Mg", 0.0251, 0.4034, 0.6719], ["Mg", 0.0371, 0.1857, 0.2222], ["Mg", 0.0283, 0.6685, 0.1998], ["Mg", 0.689, 0.7321, 0.552], ["O", 0.5361, 0.7816, 0.6382], ["O", 0.5404, 0.4515, 0.0402], ["O", 0.6075, 0.0647, 0.083], ["O", 0.4869, 0.0182, 0.6092], ["Mg", 0.3027, 0.0213, 0.6277], ["O", 0.4952, 0.02, 0.3458], ["O", 0.2041, 0.8728, 0.9708], ["O", 0.6839, 0.119, 0.3621], ["Al", 0.8253, 0.9367, 0.8336], ["Mg", 0.325, 0.8222, 0.8465], ["O", 0.4328, 0.671, 0.1261], ["Mg", 0.9028, 0.5437, 0.0135], ["Mg", 0.3674, 0.9337, 0.2959], ["Mg", 0.689, 0.0443, 0.5312], ["O", 0.4935, 0.3029, 0.3983], ["Mg", 0.3062, 0.5639, 0.2027], ["Mg", 0.9386, 0.258, 0.528], ["O", 0.4765, 0.877, 0.9056], ["Mg", 0.4452, 0.023, 0.012], ["O", 0.8482, 0.1069, 0.5498], ["O", 0.7077, 0.0195, 0.7758], ["O", 0.6756, 0.2688, 0.8256], ["O", 0.4025, 0.5097, 0.325], ["O", 0.2497, 0.4038, 0.4783], ["O", 0.2476, 0.1372, 0.7523], ["O", 0.509, 0.5211, 0.8122], ["O", 0.8277, 0.7833, 0.794], ["Mg", 0.8459, 0.1062, 0.3544], ["Al", 0.6894, 0.5595, 0.3891], ["Al", 0.3266, 0.1793, 0.8728], ["O", 0.974, 0.4232, 0.4792], ["Mg", 0.2147, 0.5455, 0.5764], ["O", 0.1733, 0.4724, 0.7397], ["O", 0.8905, 0.6988, 0.0973], ["Mg", 0.1557, 0.6129, 0.8587], ["Mg", 0.3311, 0.2849, 0.3503], ["O", 0.8893, 0.2591, 0.2763], ["O", 0.0454, 0.0392, 0.1064], ["O", 0.2657, 0.4288, 0.1169], ["O", 0.5741, 0.6146, 0.4741], ["Mg", 0.2132, 0.9864, 0.1003], ["Mg", 0.6231, 0.4209, 0.8831], ["O", 0.8356, 0.9677, 0.2493], ["Mg", 0.358, 0.4562, 0.7602], ["Mg", 0.9963, 0.1605, 0.9821], ["Mg", 0.2547, 0.2693, 0.604], ["Mg", 0.8457, 0.3291, 0.8559], ["Mg", 0.136, 0.365, 0.8981]]}, "run_times": ["r²SCAN and HSE06 on the channel's crystal in our DFT code (4 atoms): 11 s on 16 vCPUs (Intel Xeon).", "melt, quench and vibrations of the glass with PET-MAD, 6 runs (131 atoms): 1,140 to 2,102 s each on 4 vCPUs (AMD EPYC, Intel Xeon).", "r²SCAN relaxation of the glass in our DFT code, 6 runs (131 atoms): 103 to 447 s each on 16 vCPUs (AMD EPYC, Intel Xeon).", "levels of the glass in our DFT code, once with HSE06 and twice with dielectric-dependent PBE0, 6 runs (131 atoms): 285 to 595 s each on 16 vCPUs (AMD EPYC).", "melt and quench of the insulator on the channel with PET-MAD, 10 runs (308 atoms): 976 to 2,231 s each on 16 vCPUs (AMD EPYC, Intel Xeon).", "r²SCAN relaxation of the stack in our DFT code, 10 runs (398 atoms): 254 to 1,037 s each on 16 vCPUs (AMD EPYC, Intel Xeon)."]}